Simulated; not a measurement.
{"formula": "Sn2TeS3", "space_group": "C2/m", "property": "point defect", "of": {"defect": "N on S's site", "site": ["S", "4i", 0.0287, 0, 0.8306]}, "method": {"name": "HSE06 supercell at one k-point, with the atoms held where r²SCAN+rVV10 left them after a search in PBEsol, and corrected for its size", "program": "VASP 6.6.1, with our DFT code for the band gap and the permittivities, and pydefect 0.10.1 for the correction"}, "notes": ["Charges from +1 to −1 were calculated, in a supercell of 48 atoms whose images lie 11.8 Å apart. There, at one mean-value k-point, away from Γ, VASP relaxed 13 defect structures with PBEsol, and then, with r²SCAN+rVV10, the best at each charge that the defect held. A relaxation stops, often at its first step in the second functional, once it is predicted to gain under 4 meV more in the first or 8 meV in the second, and that gain is counted. One that runs out of steps may have up to 50 meV left. The size correction (after Kumagai and Oba) uses a static permittivity of 8 to 20 by axis. Of three sites it is on the one that is lowest at a charge of −1, by 0.26 and 0.26 eV in PBEsol. Its other charges were started only there, and on another site its levels may differ.", "VASP then ran HSE06 on three of the defect's structures and on the perfect cell, with the atoms held. Those are the states that were stable in r²SCAN or might become so, and the hybrid hasn't tested any other charge. The valence-band top is the perfect cell's highest level, moved by r²SCAN's step from its k-point to the true top, and the gap of 1.1 eV is HSE06's by our DFT code. These values leave out spin–orbit coupling, which hardly changes the ground state's gap.", "The remaining notes are on the crystal's structure and ground state.", "Without spin–orbit coupling, a narrow gap in r²SCAN+rVV10 of a compound of Sb, Te, Hg or Tl can be too wide as well as too narrow."], "caution": "Some of these results are doubtful; see the notes after them.", "values": {"host_band_gap_eV": 1.06, "stable_charges": [1, -1], "transition_levels": [{"charges": "+1/-1", "above_valence_band_eV": 0.81, "below_conduction_band_eV": 0.25}]}, "structure": {"cell": {"a": 12.514, "b": 7.539, "c": 9.026, "beta": 133.59}, "sites": [["Sn", "4g", 0, 0.2456, 0], ["Sn", "4i", 0.2509, 0, 0.4963], ["Te", "4i", 0.4339, 0, 0.1658], ["S", "4i", 0.0287, 0, 0.8306], ["S", "8j", 0.2196, 0.2469, 0.6673]], "relaxed_in": "r²SCAN+rVV10", "starting_structure": "a calculated one from the Open Quantum Materials Database"}, "ground_state": {"method": "r²SCAN+rVV10", "program": "our DFT code", "energy_above_hull_meV_per_atom": 40, "magnetic_order": "none"}, "notes_on_the_results": {"notes": ["As the Fermi level rises through the gap, the defect's charge goes from +1 to −1. (+1/−1) lies 0.81 eV above the valence-band top and 0.25 eV below the conduction-band bottom. It takes more than one electron at once (negative U), and there the charge 0 lies 0.22 eV higher by a hydrogen-like estimate.", "Counting from the valence-band top, the study from r²SCAN+rVV10's energies, in the same gap, has (+1/−1) at 0.68 eV.", "At a charge of −1, it has 3 Sn at 2.10 Å, where S had 3 Sn at 2.58 Å, and lies 0.9 Å off the site. At a charge of +1, it has 1 S at 1.65 Å and 2 Sn at 2.14 to 2.17 Å, where S had 3 Sn at 2.58 Å (of which 1 Sn is now 3.78 Å away), and lies 2.6 Å off the site.", "At a charge of +1 it has moved so far that it is really an interstitial beside a vacancy. Only the nearest neighbours are listed, so longer bonds may be left out.", "The remaining notes are on the crystal's structure and ground state.", "The crystal's relaxation moved far from the starting structure.", "The crystal's relaxation began in space group P-1 with 12 atoms in the primitive cell, and ended within 0.03 Å of the higher symmetry of space group C2/m."], "on_the_method": {"known_error": "Only two deep acceptors' levels were checked, which were 0.06 and 0.13 eV deeper than measured."}}, "run_times": {"this_property": ["Our DFT code, r²SCAN single point (12 atoms, 36 k-points): 10 s on 4 vCPUs (AMD EPYC).", "Our DFT code, r²SCAN single point (12 atoms, 5×5×5 k-mesh): 8 s on 16 vCPUs (AMD EPYC).", "Our DFT code, r²SCAN single point with band energies, 2 runs (12 atoms, 80 k-points): 12 s (bands at 53 k-points) and 18 s (bands at 247 k-points) on 16 vCPUs (AMD EPYC).", "Our DFT code, r²SCAN single point with band energies (12 atoms, 4×4×4 k-mesh, bands at 4 k-points): 14 s on 4 vCPUs (AMD EPYC).", "Our DFT code, HSE06 single point with band energies (12 atoms, 4×4×4 k-mesh, bands at 4 k-points): 2.6 min on 32 vCPUs (Intel Xeon).", "Our DFT code, r²SCAN DFPT Γ-point phonons, permittivity and Born charges with their ground state (12 atoms, 80 k-points, further k-points of its own for the field's response): 73 s on 16 vCPUs (AMD EPYC).", "pydefect, finite-size charge corrections, 14 runs: 2 to 3 s each on 4 vCPUs, summing to 30 s.", "Its runs, timed or not, include those on the perfect crystal, and the semilocal search for the defect's structures."]}}